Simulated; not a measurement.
{"formula": "Ba2RhSbN", "space_group": "P4/mmm", "property": "optical response and colour of a metal", "method": {"name": "r²SCAN+rVV10", "program": "dft", "known_error": "In our tests on 21 metals, its reflectance near 633 nm missed the measured one by 4 percentage points in the median, but by 19 to 28 in copper, TiN and AuAl₂, and in an earlier test by 38 in VN."}, "notes": ["The spectrum is that of independent particles, without local fields or spin–orbit coupling. The free electrons' damping isn't calculated, but taken as 0.1 eV. The transitions between bands are smeared by 0.1 eV, and their lifetimes, which would smooth peaks and dips, are left out.", "The lowest plasmon is taken as the first energy at which ε₁ rises through zero with an ε₂ under 2, or under 5 if that zero is sharp. The strongest peak of energy loss can lie far higher. Over 8 eV ε₁ often grazes zero, so the plasmon can be many eV wide, and another zero could have counted. Its energy hasn't been tested against measurement."], "caution": "Some of these results are doubtful; see the notes after them.", "structure": {"cell": {"a": 6.029, "c": 3.723}, "sites": [["Ba", "2e", 0, 0.5, 0.5], ["Rh", "1a", 0, 0, 0], ["Sb", "1c", 0.5, 0.5, 0], ["N", "1b", 0, 0, 0.5]], "relaxed_in": "r²SCAN+rVV10", "starting_structure": "a calculated one from the Alexandria database"}, "values": {"unscreened_plasma_energy_of_free_electrons_eV": 4.12, "least_unscreened_plasma_energy_over_polarisations_eV": 1.78, "polarisation_of_plasmon_and_onset": "along c", "lowest_plasmon_eV": 10.15, "interband_onset_eV": null, "reflectance_percent": {"450 nm": 35, "550 nm": 44, "633 nm": 46, "650 nm": 46}, "permittivity_at_633_nm": {"ε1": 2.0, "ε2": 4.4}, "dip_in_reflectance": {"wavelength_nm": 460, "reflectance_percent": 35}, "interband_ε2": {"0.5 eV": 21, "0.75 eV": 14, "1 eV": 13, "1.25 eV": 6.9, "1.5 eV": 5.5, "2 eV": 4.3, "3 eV": 8.0, "5 eV": 5.3}, "colour_CIELAB": {"L*": 72, "a*": -2, "b*": 8, "C*": 9}, "sunlight_absorbed_by_an_opaque_piece_percent": 53, "daylight_through_a_10_nm_film_percent": 49, "width_of_hyperbolic_range_eV": 1.21, "absorption_of_a_small_sphere_in_water_um2_per_um3": {"400 to 700 nm": 22, "700 to 1350 nm": 5.1}, "mean_interband_ε2_from_800_to_2500_nm": 11}, "ground_state": {"method": "r²SCAN+rVV10", "program": "dft", "energy_above_hull_meV_per_atom": 99, "magnetic_order": "none"}, "notes_on_the_results": {"notes": ["A reflectance is a flat surface's at normal incidence, and the colour is that of its mirror reflection in daylight. They and ε are means over polarisations. The film is free-standing, and the sunlight is AM1.5G. The sphere is far smaller than the wavelength, and a value for a range is a mean over photon energy. The dip is the lowest clear local minimum from 390 to 750 nm, and its place is only rough.", "The crystal is so anisotropic that the film is calculated from the whole tensor of ε, and not from its mean. The film's value is the daylight that passes through flat grains which are much wider than the wavelength, averaged over all their orientations, for unpolarised light that falls face on. A single crystal 10 nm thick would pass 39 to 57%, depending on its orientation. A film whose grains are far smaller than its thickness would pass 49%, by Bruggeman's effective medium. We haven't tested either model of the grains against a measured film, and grains of a size between them can give a value outside both.", "The free electrons' plasma energy is 4.12 eV (1.8 across c and 6.7 along c). The plasmon is given for light polarised along c, where the crystal conducts best. That polarisation's ε₁ first rises through zero at 3.61 eV, but with an ε₂ of 3.8 that is too damped to count as a plasmon. With such a loss a zero counts only if its width is under a fifth of its energy, and this one's width is 1.28 eV. The lowest zero that is sharp, or has little loss, is the plasmon at 10.15 eV.", "Up to 8 eV, the mean ε₂ of the transitions between bands has a local peak of 9.8 at 3.3 eV. For light polarised along c, the ε₂ of the transitions between bands is already over 1 at 0.3 eV, the lowest energy that is looked at, so no onset is given. A clear window, in which it stays under 1 just above the plasmon, is looked for only where the plasmon lies under 5 eV.", "At 633 nm, by axis, ε is 7.9 + 4.9i across c and −9.7 + 3.4i along c. Depending on the polarisation, it reflects 27% across c and 83% along c, a contrast of 55 points by the unrounded values.", "Between 0.5 and 5 eV, a small sphere of it in water absorbs with its most prominent peak at 2.46 eV, where its cross-section for each volume is 33 μm² per μm³ and ε is −3.5 + 3.2i for the polarisation that absorbs most. By 5 eV that cross-section has risen further, to 59. The sphere's plasmon needs ε₁ near −3.5 and a small ε₂.", "From 1.28 eV to 2.49 eV the crystal is hyperbolic: ε₁ is negative for one polarisation and positive for another, and in both larger in size than ε₂. The loss matters least at 2.24 eV, where ε is 9.2 + 5.3i across c and −6.6 + 3.3i along c. Its lower end is set by the positive ε₁, and just beyond it ε is 6.0 + 6.0i across c. Its upper end is set by the negative ε₁, and just beyond it ε is −3.1 + 3.2i along c.", "Its free electrons move almost only along one direction. Such a metal often opens a gap by a Peierls distortion, which needs a larger cell or less symmetry than the relaxation allows."]}, "run_times": {"this_property": ["r²SCAN+rVV10 single point with independent-particle optics (5 atoms, 400 k-points, 200-point k-mesh for the optics, 83 bands, k·p interpolation between the k-points): 38 s on 4 vCPUs (AMD EPYC)."]}}